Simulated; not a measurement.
{"formula": "Cu3Mn2F12·12H2O", "space_group": "P-1", "property": "surface energy and band edges", "of": {"face": "(0 0 1)", "terminations": ["2 H, with FH3 at 0.12 Å beneath it as cut", "FH, with FO at 0.96 Å beneath it as cut"]}, "method": {"name": "r²SCAN+U (U = 1.7 eV on Mn) on a slab", "program": "dft"}, "notes": ["The slab's two sides differ, so its energy and stress are their means, and any pair of numbers is in the order of the terminations.", "With a U, the d or f electrons at a face may have several states, and no other was sought.", "The slab is bare and stoichiometric. A learned potential (PET-OMat) chose its cut.", "The remaining notes are on the crystal's structure and ground state.", "r²SCAN+U can choose the wrong magnetic order, or give one to a crystal that really has none."], "caution": "Some of these results are doubtful; see the notes after them.", "structure": {"cell": {"a": 7.455, "b": 7.535, "c": 8.091, "alpha": 89.66, "beta": 88.44, "gamma": 86.76}, "sites": [["Cu", "1a", 0, 0, 0], ["Cu", "1e", 0.5, 0.5, 0], ["Cu", "1f", 0.5, 0, 0.5], ["Mn", "1d", 0.5, 0, 0], ["Mn", "1g", 0, 0.5, 0.5], ["O", "2i", 0.0341, 0.2321, 0.1033], ["O", "2i", 0.0749, 0.0995, 0.7856], ["O", "2i", 0.2481, 0.966, 0.4496], ["O", "2i", 0.2561, 0.5142, 0.9071], ["O", "2i", 0.425, 0.5964, 0.2144], ["O", "2i", 0.4815, 0.2431, 0.4144], ["H", "2i", 0.0168, 0.2153, 0.7585], ["H", "2i", 0.022, 0.2261, 0.2272], ["H", "2i", 0.1571, 0.2657, 0.0802], ["H", "2i", 0.2067, 0.1098, 0.7755], ["H", "2i", 0.1649, 0.0712, 0.4392], ["H", "2i", 0.1801, 0.8796, 0.5126], ["H", "2i", 0.1677, 0.6118, 0.9316], ["H", "2i", 0.2573, 0.499, 0.7868], ["H", "2i", 0.2957, 0.6013, 0.2433], ["H", "2i", 0.3968, 0.3269, 0.4724], ["H", "2i", 0.4506, 0.2452, 0.2968], ["H", "2i", 0.4687, 0.7168, 0.2278], ["F", "2i", 0.0039, 0.235, 0.4128], ["F", "2i", 0.0873, 0.582, 0.2941], ["F", "2i", 0.2305, 0.4553, 0.5755], ["F", "2i", 0.2834, 0.902, 0.0274], ["F", "2i", 0.4029, 0.2217, 0.1009], ["F", "2i", 0.4218, 0.1033, 0.7707]], "relaxed_in": "r²SCAN+U (U = 1.7 eV on Mn)", "starting_structure": "a measured one from the Crystallography Open Database", "slab": {"atoms": 159, "thickness_A": 24.3, "surface_cell": {"a": 7.45, "b": 7.54, "gamma": 86.8}}}, "values": {"mean_surface_energy_J_per_m2": null, "ionisation_energy_eV": null, "electron_affinity_eV": null}, "ground_state": {"method": "r²SCAN+U", "program": "dft", "energy_above_hull_meV_per_atom": 0, "magnetic_order": "ferrimagnetic", "kind_of_order_is_decided_in_this_method": false}, "notes_on_the_results": {"notes": ["As cut, the slab has an electric field inside, from a polar cut or from charge that passes between its sides, and it wasn't relaxed. Another termination of this face needn't have one. Such a field tilts a slab's levels, and makes its energy depend on its thickness. So its figures are unreliable, and none is given as a value.", "The cut breaks 1.8 Cu–F (2.38 Å) bonds per nm², besides 7.1 H–F (1.51 to 1.76 Å) contacts and 1.8 H···F (1.73 Å) hydrogen bonds, for the two new faces together.", "The remaining notes are on the crystal's structure and ground state.", "The magnetic order is undecided, since the lowest states are too close to rank with confidence.", "The gap depends on the order: in r²SCAN+U and on the same k-points, another state, with opposed spins and no net moment, has a gap that is 0.10 eV wider.", "The crystal has moments on Cu, which has no U, and in our tests on such compounds the gap in r²SCAN+U was typically a third of HSE06's."], "on_the_method": {"known_error": "None applies, since it gives no value."}}, "run_times": {"this_property": ["The learned potential PET-OMat, first guess at the structure, which DFT may not use (53 atoms): 20 s on 4 vCPUs (AMD EPYC).", "The learned potential PET-OMat, screening and relaxations of candidate slabs, 8 runs: from 10 s (at most 96 atoms) to 20 min (at most 200 atoms, 12 faces) on 16 vCPUs (AMD EPYC), summing to 40 min.", "r²SCAN+U single point, 34 runs (spin-polarised): from 25 s (53 atoms, 3×3×3 k-mesh) to 42 min (159 atoms, 64 k-points, cell with vacuum) on 16 vCPUs, summing to 4.6 h.", "r²SCAN+U relaxation in a fixed cell, 15 runs (spin-polarised): from 39 s (53 atoms, 30 k-points, 7 steps) to 24 min (159 atoms, 25 k-points, cell with vacuum, 10 steps) on 16 vCPUs, summing to 94 min.", "r²SCAN+U relaxation in a fixed cell (53 atoms, 576 k-points, spin-polarised, 7 steps): 10 min on 32 vCPUs (Intel Xeon).", "r²SCAN+U single point with band energies, 4 runs (spin-polarised): from 13 s (53 atoms, 16 k-points, bands at 1 k-point) to 9.8 min (159 atoms, 64 k-points, bands at 20 k-points, cell with vacuum) on 16 vCPUs (AMD EPYC), summing to 20 min.", "HSE06 single point with band energies (53 atoms, 16 k-points, bands at 1 k-point, spin-polarised): 1.9 min on 16 vCPUs (AMD EPYC).", "HSE06 single point, 2 runs (106 atoms, 6 k-points, spin-polarised, cell with vacuum): 82 to 86 min each on 32 vCPUs (Intel Xeon).", "Together these used 210 vCPU-hours.", "These runs were for 8 cuts of its faces together."]}}